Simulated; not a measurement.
{"formula": "Tl3ScCr2Se6", "space_group": "C2/m", "property": "Bader charges", "method": {"name": "r²SCAN, with Bader's analysis of the density", "program": "our DFT code", "known_error": "In our tests on over 100 crystals, our DFT code's and VASP's mean charges of an element differed by 0.01 e in the median, and by about 0.3 e at most, in perchlorates, where our DFT code's match a calculation with all the electrons."}, "notes": ["A Bader charge is not an oxidation state: in a salt it's usually smaller, and in an alloy it also counts how the atoms share the space.", "Our own script averages the atoms' charges, and gives any maximum of the density on a bond between two like atoms of a non-metal or metalloid to those atoms.", "Electrons between the atoms, as in an electride, count as an atom's unless the density has a maximum there.", "The values leave out spin–orbit coupling.", "The remaining notes are on the crystal's structure and ground state.", "Without a U, r²SCAN can turn an insulating sulfide or selenide with moments into a metal, as r²SCAN did GaV₄S₈ in our tests, though most such metals had no gap in HSE06 either.", "r²SCAN can give a metal moments that are too large, or that the real one lacks, and can choose the wrong order."], "caution": "The crystal's structure or ground state is in some doubt; see the notes after the results.", "structure": {"cell": {"a": 6.661, "b": 11.521, "c": 7.957, "beta": 106.16}, "sites": [["Tl", "2a", 0, 0, 0], ["Tl", "4g", 0, 0.3395, 0], ["Sc", "2d", 0, 0.5, 0.5], ["Cr", "4h", 0, 0.1667, 0.5], ["Se", "4i", 0.2124, 0, 0.6812], ["Se", "8j", 0.2362, 0.326, 0.6868]], "relaxed_in": "r²SCAN", "starting_structure": "a calculated one from the Alexandria database"}, "values": {"mean_charges_e": {"Tl": 0.57, "Sc": 1.8, "Cr": 1.28, "Se": -1.01}, "mean_basin_volumes_Å3": {"Tl": 28.7, "Sc": 10.9, "Cr": 11.2, "Se": 29.0}}, "ground_state": {"method": "r²SCAN", "program": "our DFT code", "energy_above_hull_meV_per_atom": 23, "magnetic_order": "ferromagnetic", "kind_of_order_is_decided_in_this_method": false}, "notes_on_the_results": {"notes": ["The remaining notes are on the crystal's structure and ground state.", "The magnetic order is undecided, since the lowest states are too close to rank with confidence."]}, "run_times": {"this_property": ["Our DFT code, r²SCAN single point with Bader charges (12 atoms, 384 k-points, spin-polarised): 97 s on 16 vCPUs (Intel Xeon)."]}}